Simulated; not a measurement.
{"formula": "Tl2PdCl6", "space_group": "Fm-3m", "property": "relaxed structure and formation energy", "method": {"name": "r²SCAN+rVV10", "program": "our DFT code"}, "notes": ["A learned potential took the relaxation's first steps, and DFT finished it. No distortion of lower symmetry was looked for, except any that an order of spins or orbitals brings, so the crystal may be unstable against one.", "The values with spin–orbit coupling rest on a further run, with no atom moved. All the others leave it out. In our tests on six compounds, our DFT code and VASP differed by 0.01 eV per atom on average in the coupling's effect on the formation energy.", "The hull is built from a list of measured and predicted phases of these elements, in the same method. Most of those were relaxed by a learned potential and then loosely by DFT, which in a few left the potential's cell as it was.", "In our tests the cohesive energies of 22 transition metals missed by 0.4 eV per atom on average, and a compound carries its elements' errors in proportion.", "Without spin–orbit coupling, which lowers free atoms of Tl, Pb, Bi and Po, the cohesive energy is too high.", "Our list of phases has no other structure of this formula, so none was compared."], "caution": "Some of these results are doubtful; see the notes after them.", "structure": {"cell": {"a": 9.669}, "sites": [["Tl", "8c", 0.25, 0.25, 0.25], ["Pd", "4a", 0, 0, 0], ["Cl", "24e", 0.2403, 0, 0]], "relaxed_in": "r²SCAN+rVV10", "before_relaxation": {"source": "a calculated one, made by putting other elements into a structure from the Materials Project or the Crystallography Open Database and relaxing it with the learned potential PET-OMat", "space_group": "Fm-3m", "cell": {"a": 10.039}, "sites": [["Tl", "8c", 0.25, 0.25, 0.25], ["Pd", "4a", 0, 0, 0], ["Cl", "24e", 0.233, 0, 0]]}}, "values": {"formation_energy_eV_per_atom": -0.982, "energy_above_hull_meV_per_atom": 0, "cohesive_energy_eV_per_atom": 2.87, "band_gap_eV": 1.01, "gap_is_direct": true, "least_direct_gap_eV": 1.01, "density_g_per_cm3": 5.35, "volume_Å3_per_atom": 25.11, "magnetic_order": "none", "formation_energy_with_spin_orbit_eV_per_atom": -0.94, "band_gap_with_spin_orbit_eV": 0.99, "least_direct_gap_with_spin_orbit_eV": 0.99, "dimensions_of_bonding": 3, "is_polar": false, "nearest_neighbours_Å": {"Pd–Cl": 2.32, "Tl–Cl": 3.42}, "neighbours": {"Tl": "12 Cl at 3.42 Å [TlCl₁₂ cuboctahedron]", "Pd": "6 Cl at 2.32 Å [PdCl₆ octahedron]", "Cl": "1 Pd at 2.32 Å and 4 Tl at 3.42 Å"}, "lowest_mixture_of_other_formulas": [{"formula": "TlPdCl3", "space_group": "Pm-3m", "share_of_atoms": 0.556, "formation_energy_eV_per_atom": -0.945, "structure_is_from": "our own calculations"}, {"formula": "TlCl3", "space_group": "C2/m", "share_of_atoms": 0.444, "formation_energy_eV_per_atom": -0.939, "structure_is_from": "the Materials Project"}], "energy_above_that_mixture_meV_per_atom": -40}, "notes_on_the_results": {"notes": ["Through its 12 Cl, Tl shares faces with 6 Tl and 4 Pd, and corners with 12 Tl. Through its 6 Cl, Pd shares faces with 8 Tl.", "The formation energy is relative to hcp Tl, fcc Pd (ferromagnetic in r²SCAN+rVV10, unlike the real metal; the moments lower that metal by about 10 meV per Pd atom) and Cl₂ molecules.", "The relaxed crystal is itself among the listed phases, one built by analogy with a form of Tl₂PtCl₆.", "No moments survive from a start with parallel spins.", "The band gap is direct, at X. The valence bands are as high at a point near k = (1, 0.22, 0), to within 0.01 eV. Here k is in the reciprocal axes of the conventional cell.", "In our tests on compounds of Rh, Ir, Pd, Pt or Au with oxygen or a halogen, so narrow a gap in r²SCAN+rVV10 was typically 45 to 65% narrower than HSE06's, which may itself be too wide."], "on_the_method": {"known_error": "On compounds with a large volume per atom in our tests, it missed measured formation enthalpies by 0.06 eV per atom and volumes by 1.7% on average. Its competing phases and elements may have used any of our builds. Put on one zero, their energies agreed within 0.13 meV per atom in nine of ten, but about one magnetic run in fifty ended in another state."}}, "run_times": {"relaxation_and_ground_state": ["The learned potential PET-MAD, first guess at the structure, which DFT may not use (9 atoms): 11 s on 4 vCPUs (AMD EPYC).", "Our DFT code, r²SCAN+rVV10 single point, 2 runs (9 atoms): 6 s (3×3×3 k-mesh) and 9 s (4×4×4 k-mesh, spin-polarised) on 4 vCPUs (Intel Xeon).", "Our DFT code, r²SCAN+rVV10 relaxation (9 atoms, 4×4×4 k-mesh, 6 steps): 14 s on 4 vCPUs (Intel Xeon).", "Our DFT code, r²SCAN+rVV10 relaxation (9 atoms, 6×6×6 k-mesh, 2 steps): 6 s on 16 vCPUs (Intel Xeon).", "Our DFT code, r²SCAN+rVV10 single point with band energies, 2 runs (9 atoms, 4×4×4 k-mesh): 9 s (bands at 21 k-points) and 10 s (bands at 14 k-points) on 4 vCPUs (Intel Xeon).", "Our DFT code, r²SCAN+rVV10+SOC single point with band energies (9 atoms, 3×3×3 k-mesh, bands at 9 k-points): 14 s on 4 vCPUs (Intel Xeon).", "Together these used 6.5 vCPU-minutes."]}}